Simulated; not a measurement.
{"material": "amorphous Ti₅₄Nb₂₆W₂₀ oxide", "family": "optical oxide films and glasses", "design": {"base": "Ti", "second": "Nb", "second_percent": 26, "third": "W", "third_percent": 20, "fourth": null, "fourth_percent": 0}, "nominal_atomic_percent": {"Nb": 7.81, "O": 69.97, "Ti": 16.22, "W": 6.01}, "method": "One cell of this glass, which learned potentials quenched from the melt and DFT then relaxed. One cell's values scatter about the glass's. Springs kept the hot anions from pairing. So fast a quench leaves more disorder than a real glass has, and the composition may really crystallise or unmix. VASP then calculated the cells in r²SCAN+rVV10 at one k-point, without spin. A cell counts as relaxed if no force is over 0.15 eV/Å. A learned potential proposes how the ions follow a strain or a field, and directions in which it slides are pinned. That can leave one cell's modulus a fifth too high. The moduli are Voigt's averages, an upper bound. Neighbours are counted within 1.32 times the cation's usual distance to its three nearest anions, and their means are over the cations. The mean bond length averages each kind of bond's median. The formation energy is from the elements' crystals and molecules, whose runs had their own cutoff and k-meshes, with no correction. The electrons' responses are plain r²SCAN's. The spectrum is of independent electrons on a finer mesh, with the empty bands raised by HSE06's shift. Tauc's line is fitted where α is 30,000 to 200,000 per cm, and no gap is given where it ends well below the cells' lowest transitions. The index is at 633 nm, from ε∞ in a finite field, with that spectrum's dispersion.", "check_against_measurements": {"summary": "Against measurements on dense films and bulk glasses of oxides and oxynitrides, this method's mean error, and its root-mean-square error in a change, were: density 1% low and 5% (45 cases); Young's modulus 18% low and 21% (29 cases); index 1% high and 3% (34 cases); dielectric constant κ 3% low and 37% (76 cases); Tauc gap 13% low and 23% (31 cases, and 1 with no value). Over amorphous materials of all sorts, they were 1% high and 2% for 50 bond lengths, and 1% high and 13% for 53 coordination numbers. No formation energy or thermal conductivity was compared.", "properties": {"density": {"bar": "met", "least_change_taken_as_resolved": "12%"}, "Young's modulus": {"bar": "missed, with an error in a change of 21% (23% among films), against a bar of 11% and 64% for predicting no change", "least_change_taken_as_resolved": "26%"}, "refractive index": {"bar": "missed, with an error in a change of 4.1% among films, against a bar of 3.5% and 19% for predicting no change", "least_change_taken_as_resolved": "7%"}, "dielectric constant κ": {"bar": "missed, with an error in a change of 37% (45% among films), against a bar of 15% and 90% for predicting no change", "least_change_taken_as_resolved": "57%"}, "Tauc gap": {"bar": "missed, with an error in a change of 23%, against a bar of 9% and 39% for predicting no change", "least_change_taken_as_resolved": "26%"}, "mean bond length": {"bar": "missed, with an error in a change of 2.7% among films, against a bar of 2% and 22% for predicting no change", "least_change_taken_as_resolved": "4%"}, "mean coordination number": {"bar": "missed, with an error in a change of 13% (15% among films), against a bar of 10% and 69% for predicting no change", "least_change_taken_as_resolved": "17%"}}}, "atoms_in_the_cell": {"Nb": 8, "O": 70, "Ti": 16, "W": 6}, "density_g_per_cm3": 4.802, "youngs_modulus_gpa": 90.233, "mean_coordination": 5.533, "mean_bond_length_angstrom": 1.923, "formation_energy_ev_per_atom": -2.903, "bulk_modulus_gpa": 76.259, "shear_modulus_gpa": 34.631, "failures": [], "structure_from_the_learned_potential": {"cubic_cell_side_angstrom": 10.87, "positions_angstrom": {"Nb": [[3.142, 3.839, 3.683], [10.271, 6.386, 3.317], [10.432, 9.395, 3.936], [10.212, 6.361, 8.572], [2.319, 8.597, 8.287], [8.405, 7.21, 0.645], [5.119, 6.464, 5.293], [4.98, 0.419, 9.341]], "O": [[8.467, 6.577, 7.992], [2.379, 4.057, 8.184], [3.078, 5.313, 2.522], [3.413, 6.676, 0.438], [8.759, 2.567, 10.251], [7.173, 9.431, 3.088], [8.179, 1.56, 5.515], [1.083, 6.132, 9.966], [9.339, 7.615, 4.48], [3.89, 10.858, 10.729], [0.695, 9.795, 0.75], [1.655, 3.072, 2.788], [5.321, 3.225, 6.868], [2.209, 1.439, 7.011], [9.077, 9.89, 5.189], [6.44, 10.56, 10.447], [8.654, 9.504, 7.855], [10.783, 2.323, 5.218], [7.337, 4.08, 8.532], [6.274, 1.988, 9.665], [4.596, 8.32, 5.985], [0.939, 10.589, 4.538], [5.045, 5.003, 9.163], [9.821, 10.778, 2.86], [6.289, 0.042, 7.806], [10.022, 8.456, 2.21], [1.308, 10.517, 8.874], [9.931, 4.673, 9.208], [8.073, 9.066, 0.739], [2.755, 6.854, 7.997], [10.473, 3.706, 1.041], [0.154, 2.533, 8.347], [1.012, 7.856, 4.053], [0.721, 6.181, 1.858], [7.499, 3.886, 4.271], [5.381, 8.422, 1.285], [5.286, 0.319, 2.295], [8.43, 1.406, 8.133], [6.111, 7.968, 8.463], [5.883, 5.686, 2.056], [2.189, 3.96, 0.304], [4.914, 4.785, 4.406], [2.384, 0.802, 1.743], [10.401, 0.2, 6.969], [6.724, 7.054, 4.566], [6.799, 9.636, 5.878], [0.298, 8.251, 8.313], [9.755, 7.277, 10.335], [4.013, 2.111, 8.903], [2.368, 4.133, 5.393], [2.591, 8.783, 10.126], [3.292, 9.821, 3.726], [0.411, 5.84, 7.019], [7.466, 3.46, 1.62], [1.827, 1.677, 10.271], [8.201, 0.824, 1.034], [5.824, 5.932, 6.896], [3.39, 1.691, 4.307], [9.54, 10.615, 10.014], [10.623, 1.3, 1.058], [2.136, 9.065, 6.362], [4.026, 9.891, 8.194], [7.161, 6.394, 10.45], [8.808, 6.073, 2.136], [2.989, 6.503, 5.514], [9.115, 3.81, 6.638], [4.717, 3.055, 2.609], [9.312, 2.471, 3.144], [4.164, 7.475, 3.596], [10.147, 4.862, 4.228]], "Ti": [[2.665, 8.263, 4.848], [5.546, 9.192, 7.263], [0.771, 0.942, 5.86], [6.157, 4.091, 2.883], [6.387, 9.83, 1.441], [10.348, 9.955, 8.477], [1.144, 2.488, 1.137], [7.946, 0.866, 9.956], [9.071, 3.2, 8.445], [6.674, 6.261, 8.584], [2.008, 10.468, 10.639], [8.13, 10.812, 6.759], [7.645, 8.642, 4.569], [4.526, 6.851, 1.973], [9.821, 10.178, 1.147], [2.12, 5.406, 6.78]], "W": [[1.908, 2.366, 8.534], [5.576, 3.421, 8.543], [1.911, 5.7, 0.58], [3.636, 0.514, 3.003], [8.966, 3.058, 4.988], [9.055, 2.577, 1.368]]}}, "structure_relaxed_by_dft": {"cubic_cell_side_angstrom": 10.887, "positions_angstrom": {"Nb": [[3.175, 3.847, 3.682], [10.268, 6.377, 3.326], [10.45, 9.393, 3.947], [10.246, 6.371, 8.598], [2.326, 8.589, 8.301], [8.411, 7.226, 0.654], [5.142, 6.478, 5.298], [4.99, 0.417, 9.355]], "O": [[8.501, 6.582, 8.021], [2.375, 4.052, 8.194], [3.07, 5.309, 2.51], [3.42, 6.707, 0.445], [8.771, 2.561, 10.274], [7.201, 9.479, 3.102], [8.208, 1.556, 5.515], [1.08, 6.156, 9.99], [9.352, 7.622, 4.491], [3.89, 10.875, 10.734], [0.674, 9.795, 0.736], [1.674, 3.064, 2.782], [5.34, 3.24, 6.882], [2.22, 1.437, 7.01], [9.094, 9.901, 5.196], [6.455, 10.598, 10.47], [8.676, 9.527, 7.872], [10.797, 2.338, 5.226], [7.336, 4.101, 8.561], [6.28, 1.99, 9.672], [4.612, 8.331, 5.979], [0.932, 10.595, 4.582], [5.049, 5.037, 9.172], [9.885, 10.803, 2.872], [6.294, 0.028, 7.83], [10.021, 8.458, 2.228], [1.317, 10.549, 8.888], [9.954, 4.675, 9.232], [8.094, 9.089, 0.75], [2.786, 6.854, 8.015], [10.488, 3.709, 1.068], [0.143, 2.529, 8.355], [1.007, 7.87, 4.065], [0.717, 6.189, 1.873], [7.502, 3.889, 4.28], [5.423, 8.442, 1.295], [5.282, 0.327, 2.291], [8.432, 1.411, 8.147], [6.135, 7.982, 8.475], [5.909, 5.714, 2.045], [2.188, 3.973, 0.302], [4.909, 4.802, 4.412], [2.376, 0.783, 1.736], [10.414, 0.198, 6.987], [6.725, 7.073, 4.527], [6.812, 9.665, 5.889], [0.297, 8.267, 8.318], [9.761, 7.296, 10.358], [4.018, 2.109, 8.91], [2.373, 4.149, 5.388], [2.569, 8.797, 10.146], [3.291, 9.831, 3.746], [0.426, 5.856, 7.031], [7.478, 3.462, 1.61], [1.828, 1.675, 10.29], [8.216, 0.812, 1.058], [5.875, 5.955, 6.886], [3.403, 1.703, 4.292], [9.544, 10.641, 10.027], [10.641, 1.308, 1.039], [2.142, 9.059, 6.385], [4.037, 9.884, 8.219], [7.167, 6.418, 10.467], [8.811, 6.076, 2.143], [3.008, 6.519, 5.533], [9.114, 3.813, 6.663], [4.751, 3.08, 2.611], [9.307, 2.46, 3.151], [4.147, 7.478, 3.585], [10.126, 4.847, 4.244]], "Ti": [[2.666, 8.266, 4.856], [5.552, 9.2, 7.274], [0.766, 0.955, 5.875], [6.195, 4.112, 2.871], [6.415, 9.87, 1.446], [10.376, 9.98, 8.494], [1.156, 2.506, 1.137], [7.964, 0.867, 9.96], [9.063, 3.224, 8.463], [6.693, 6.269, 8.603], [2.003, 10.488, 10.664], [8.151, 10.828, 6.764], [7.652, 8.662, 4.578], [4.548, 6.876, 1.968], [9.832, 10.2, 1.159], [2.133, 5.407, 6.79]], "W": [[1.898, 2.355, 8.543], [5.556, 3.428, 8.571], [1.915, 5.722, 0.594], [3.628, 0.503, 3.002], [8.985, 3.071, 4.997], [9.07, 2.563, 1.371]]}}, "run_times": ["melt and quench on the learned potential PET-MAD-S 1.6 (with VASP's single points, to correct its pressure), 6 runs (100 to 103 atoms): 9,106 to 13,223 s each on 4 vCPUs (Intel Xeon).", "r²SCAN+rVV10 relaxation in VASP, 6 runs (100 to 103 atoms): 545 to 9,752 s each on 16 vCPUs (AMD EPYC, Intel Xeon).", "r²SCAN response to a field in VASP, 4 runs (100 to 103 atoms): 3,234 to 5,670 s each on 16 vCPUs (AMD EPYC, Intel Xeon).", "r²SCAN+rVV10 force constants in VASP, 4 runs (100 to 103 atoms): 609 to 1,027 s each on 16 vCPUs (AMD EPYC, Intel Xeon).", "r²SCAN+rVV10 elastic constants in VASP, 6 runs (100 to 103 atoms): 1,532 to 3,253 s each on 16 vCPUs (AMD EPYC, Intel Xeon).", "HSE06 levels in VASP, 4 runs (100 to 103 atoms): 318 to 436 s each on 16 vCPUs (AMD EPYC).", "r²SCAN optical spectrum in VASP, 4 runs (100 to 103 atoms): 626 to 1,045 s each on 16 vCPUs (AMD EPYC, Intel Xeon).", "r²SCAN response to a field in VASP (again, by damped steps, as the Born charges had missed their sum rule) (100 atoms): 5,224 s on 16 vCPUs (AMD EPYC)."]}